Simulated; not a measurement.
{"formula": "Ba3Si2B6O16", "space_group": "P-1", "property": "point defect", "of": {"defect": "La on Ba's site", "site": ["Ba", "1a", 0, 0, 0]}, "method": {"name": "r²SCAN supercell at one k-point, searched from several starting structures in PBEsol, corrected for its size, and set against HSE06's band edges", "program": "VASP 6.6.1, with our DFT code for the band edges and the permittivity, and pydefect 0.10.1 for the correction"}, "notes": ["This La has its usual valence at a charge of +1, so at −3 the last electrons may be trapped on the host's atoms beside it. Only the nearest neighbours are listed, so longer bonds may be left out.", "The remaining notes are on the crystal's structure and ground state.", "The gap in r²SCAN is typically 20 to 30% too narrow, by our tests."], "caution": "Some of these results are doubtful; see the notes after them.", "structure": {"cell": {"a": 5.032, "b": 7.572, "c": 8.547, "alpha": 77.17, "beta": 77.73, "gamma": 87.36}, "sites": [["Ba", "1a", 0, 0, 0], ["Ba", "2i", 0.1211, 0.5798, 0.7341], ["Si", "2i", 0.2589, 0.1738, 0.5595], ["B", "2i", 0.3167, 0.7597, 0.296], ["B", "2i", 0.469, 0.3047, 0.9755], ["B", "2i", 0.4787, 0.0916, 0.253], ["O", "2i", 0.0287, 0.7267, 0.3888], ["O", "2i", 0.2003, 0.3242, 0.9943], ["O", "2i", 0.2786, 0.972, 0.6724], ["O", "2i", 0.2847, 0.1783, 0.3665], ["O", "2i", 0.3551, 0.6391, 0.1784], ["O", "2i", 0.3655, 0.9451, 0.2048], ["O", "2i", 0.4041, 0.7715, 0.8954], ["O", "2i", 0.4987, 0.7057, 0.4147]], "relaxed_in": "r²SCAN", "starting_structure": "a measured one from the Crystallography Open Database"}, "values": {"stable_charges": null, "transition_levels": null}, "ground_state": {"method": "r²SCAN", "program": "our DFT code", "energy_above_hull_meV_per_atom": 0, "magnetic_order": "none"}, "notes_on_the_results": {"notes": ["Charges from +1 to −3 were calculated, in a supercell of 108 atoms whose images lie 10.6 Å apart. There, at one mean-value k-point, away from Γ, VASP relaxed 20 defect structures with PBEsol, and then, with r²SCAN, the best at each charge that the defect held. A relaxation stops, often at its first step in the second functional, once it is predicted to gain under 4 meV more in the first or 8 meV in the second, and that gain is counted. One that runs out of steps may have up to 50 meV left. The size correction (after Kumagai and Oba) uses a static permittivity of 7.6 to 8.7 by axis. Of two sites it is on the one that is lowest at a charge of +1, by 0.49 eV in PBEsol. Its other charges were started only there, and on another site its levels may differ.", "The band edges are HSE06's, by our DFT code, 7.4 eV apart. Aligned by the mean electrostatic potential, HSE06's valence-band top lies 0.88 eV below r²SCAN's, and its conduction-band bottom 0.29 eV above r²SCAN's, whose gap is 6.21 eV with the supercell's settings. Unless it is said below, a deep level stays put while those edges move, so its depth changes by that edge's shift.", "The defect's levels aren't settled, since at a charge of 0 a run didn't finish or didn't settle.", "The study goes on without counting those runs of the defect, so none of the numbers below is settled. As the Fermi level rises through the gap, the defect's charge goes from +1 to 0, then −1, then −3. (+1/0) lies 5.98 eV above the valence-band top and 1.39 eV below the conduction-band bottom. (0/−1) lies 6.07 eV above the valence-band top and 1.31 eV below the conduction-band bottom. (−1/−3) lies 6.91 eV above the valence-band top and 0.46 eV below the conduction-band bottom. It takes more than one electron at once, but there the charge −2 lies 0.09 eV higher, so near that a negative U isn't shown. A missing state could only deepen the donor level.", "At a charge of +1, it has 8 O at 2.38 to 2.73 Å and 2 B at 3.11 Å, where Ba had 8 O at 2.68 to 2.90 Å and 2 B at 3.18 Å. At a charge of 0, with one unpaired electron and 58% of the atoms' spin on one La, it has 9 O at 2.49 to 3.01 Å and 2 B at 3.00 to 3.27 Å, where Ba had 8 O at 2.68 to 2.90 Å and 2 B at 3.18 Å. At a charge of −1, it has 8 O at 2.49 to 2.93 Å, 1 Si at 2.95 Å and 1 B at 2.95 Å, where Ba had 8 O at 2.68 to 2.90 Å and 2 B at 3.18 Å (of which 1 B is now 3.40 Å away and 1 O is now 3.20 Å away), and lies 0.4 Å off the site. At a charge of −3, it has 6 O at 2.50 to 2.84 Å and 1 B at 3.17 Å, where Ba had 8 O at 2.68 to 2.90 Å and 2 B at 3.18 Å (of which 1 B is now 3.53 Å away and 2 O are now 3.15 to 3.88 Å away), and one O atom has moved 1.0 Å away from the defect's site.", "Formation energy, not settled: −0.32 eV with the Fermi level in mid-gap (−4.00 eV at the valence-band top and −0.25 eV at the conduction-band bottom), under the conditions of growth that favour the defect most, with chemical potentials, counted from the elements at 0 K, of −3.71 eV for La and −3.07 eV for Ba, in equilibrium with solid BaB₄O₇ from the Materials Project, solid B₆O from the Materials Project, solid LaBO₃ from the Materials Project and solid LaSiBO₅ from the Materials Project. Where the energy is below zero, the defect would form until it had moved the Fermi level.", "At a charge of 0 the defect can capture a hole from the valence-band top, which frees 5.98 eV. Its luminescence isn't settled, since its levels aren't, so these numbers are only for information. The atoms then move, by 4.2 amu^½ Å in mass-weighted distance, and give 1.80 eV to phonons, so the emission peaks at 4.18 eV. Of that relaxation, 0.41 eV is the correction for the cell's size, mostly for the ions' polarisation beyond it. The motion and its forces are only those within the cell. By the forces that set off that motion, the phonons' mean energy is 69 meV, and so the Huang–Rhys factor is 26. That makes the band 0.83 eV wide at half its height in the cold, and 0.89 eV at 300 K. The two states' parabolas cross 2.4 eV up, which is the classical barrier to capture without light. Any error in HSE06's gap passes into these energies.", "At a charge of 0 at least one starting structure didn't settle, or rearranged the whole cell, and is left out. Where La has a partly filled d or f shell, its levels are less sure, since r²SCAN misplaces such a shell."], "on_the_method": {"known_error": "Twenty donors' levels were 0.15 eV from measured ones on average, but the seven deeper than 0.1 eV were 0.4 off and the worst 1.4; formation energies were 0.5 eV off for Schottky and Frenkel pairs, nearly all in halides, and a like calculation of neutral oxygen vacancies was 0.8 eV off."}}, "run_times": {"this_property": ["Our DFT code, r²SCAN single point (27 atoms, 36 k-points): 5 s on 16 vCPUs (AMD EPYC).", "Our DFT code, HSE06 single point with band energies (27 atoms, 24 k-points, bands at 3 k-points): 3.8 min on 16 vCPUs (Intel Xeon).", "Our DFT code, r²SCAN single point with band energies (27 atoms, 72 k-points, bands at 4 k-points): 12 s on 16 vCPUs (Intel Xeon).", "Our DFT code, r²SCAN DFPT Γ-point phonons, permittivity and Born charges with their ground state (27 atoms, 36 k-points, further k-points of its own for the field's response): 5 s on one H100 GPU.", "pydefect, finite-size charge corrections, 23 runs: 2 to 3 s each on 4 vCPUs, summing to 58 s.", "Its runs, timed or not, include those on the perfect crystal, and any on an element, but not those behind its hull of competing phases."]}}